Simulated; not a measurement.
{"formula": "Cs2Mg5Sn3", "space_group": "I4/mmm", "property": "relaxed structure and formation energy", "method": {"name": "r²SCAN", "program": "dft", "known_error": "On alloys and other crystals with few anions or none in our tests, it missed measured formation enthalpies by 0.05 eV per atom and volumes by 1.5% on average. Its competing phases and elements may have used any of our builds. Put on one zero, their energies agreed within 0.13 meV per atom in nine of ten, but about one magnetic run in fifty ended in another state."}, "notes": ["A learned potential took the relaxation's first steps, and DFT finished it. No distortion of lower symmetry was looked for, except any that an order of spins or orbitals brings, so the crystal may be unstable against one.", "The values with spin–orbit coupling rest on a further run, with no atom moved. All the others leave it out.", "The hull is built from a list of measured and predicted phases of these elements, in the same method. Most of those were relaxed by a learned potential and then loosely by DFT, which in a few left the potential's cell as it was.", "A label such as Mg1 counts that element's sites, in the structure's order.", "The formation energy is relative to bcc Cs, hcp Mg and grey Sn.", "Our list of phases has no other structure of this formula, so none was compared.", "r²SCAN puts grey tin, the reference for Sn, about 0.1 eV per atom too far below white tin, the metal (against the real difference in Mehl et al., arXiv:2010.07168). So a metal's formation energy can be about 0.1 eV too high for each Sn atom, as our fit to measured intermetallics also finds, with a wide scatter. That changes its energy above the hull only where elemental Sn is a competing phase."], "caution": "Some of these results are doubtful; see the notes after them.", "values": {"formation_energy_eV_per_atom": -0.28, "energy_above_hull_meV_per_atom": 0, "cohesive_energy_eV_per_atom": 2.25, "band_gap_eV": 0.0, "states_at_fermi_level_per_eV_per_atom": 0.29, "unenhanced_sommerfeld_coefficient_mJ_per_K2_per_mol_of_atoms": 0.69, "density_g_per_cm3": 3.91, "volume_Å3_per_atom": 31.58, "magnetic_order": "none", "formation_energy_with_spin_orbit_eV_per_atom": -0.282, "band_gap_with_spin_orbit_eV": 0.0, "states_at_fermi_level_with_spin_orbit_per_eV_per_atom": 0.3, "dimensions_of_bonding": 3, "is_polar": false, "nearest_neighbours_Å": {"Mg–Sn": 2.89, "Mg–Mg": 3.11, "Cs–Sn": 3.96}, "neighbours": {"Cs": "5 Sn (4 at 3.96 and 1 at 4.24 Å), 4 Mg at 3.98 Å and 4 Cs at 4.40 Å [1 more Sn at 4.88 Å]", "Mg1": "8 Mg at 3.11 Å and 6 Sn (2 at 3.19 and 4 at 3.58 Å)", "Mg2": "4 Sn (2 at 2.89 and 2 at 3.11 Å), 7 Mg (2 at 3.11, 4 at 3.58 and 1 at 3.61 Å) and 2 Cs at 3.98 Å", "Sn1": "12 Mg (8 at 3.11 and 4 at 3.58 Å) [distorted cuboctahedron]", "Sn2": "5 Mg (4 at 2.89 and 1 at 3.19 Å) and 5 Cs (4 at 3.96 and 1 at 4.24 Å)"}, "lowest_mixture_of_other_formulas": [{"formula": "Mg2Sn", "space_group": "Fm-3m", "share_of_atoms": 0.6, "formation_energy_eV_per_atom": -0.26, "structure_is_from": "the Materials Project"}, {"formula": "Cs2MgSn", "space_group": "Cmcm", "share_of_atoms": 0.4, "formation_energy_eV_per_atom": -0.251, "structure_is_from": "Alexandria"}], "energy_above_that_mixture_meV_per_atom": -24}, "structure": {"cell": {"a": 5.066, "c": 24.611}, "sites": [["Cs", "4e", 0, 0, 0.3018], ["Mg", "2a", 0, 0, 0], ["Mg", "8g", 0, 0.5, 0.0734], ["Sn", "2b", 0, 0, 0.5], ["Sn", "4e", 0, 0, 0.1296]], "relaxed_in": "r²SCAN", "before_relaxation": {"source": "a calculated one, made by putting other elements into a structure from the Materials Project or the Crystallography Open Database and relaxing it with the learned potential PET-OMat", "space_group": "I4/mmm", "cell": {"a": 5.232, "c": 23.961}, "sites": [["Cs", "4e", 0, 0, 0.3055], ["Mg", "2a", 0, 0, 0], ["Mg", "8g", 0, 0.5, 0.0709], ["Sn", "2b", 0, 0, 0.5], ["Sn", "4e", 0, 0, 0.1269]]}}, "notes_on_the_results": {"notes": ["The states at the Fermi level are averaged over about 0.1 eV. Its bands overlap so little that this average may be what gives it most of them, so they and the Sommerfeld coefficient are only rough.", "The relaxed crystal is itself among the listed phases, one built by analogy with a form of K₂Mg₅Sn₃.", "No moments survive from a start with parallel spins.", "It has no gap, as the valence and conduction bands overlap, by at least 0.17 eV.", "With spin–orbit coupling it has no gap, as the valence and conduction bands overlap by at least 0.12 eV. Without it there is none, as they overlap by at least 0.17 eV. The two overlaps come from different k-points, so a change in them needn't all be the coupling's."]}, "run_times": {"relaxation_and_ground_state": ["The learned potential PET-MAD, first guess at the structure, which DFT may not use (10 atoms): 20 s on 4 vCPUs (AMD EPYC).", "r²SCAN single point, 4 runs (10 atoms): from 6 s (100 k-points, light settings) to 24 s (49 k-points, spin-polarised) on 4 vCPUs (Intel Xeon), summing to 59 s.", "r²SCAN relaxation (10 atoms, 128 k-points, 6 steps): 9 s on 16 vCPUs (Intel Xeon).", "r²SCAN single point with band energies, 2 runs (10 atoms, 144 k-points): 10 s (bands at 92 k-points) and 10 s (bands at 226 k-points) on 16 vCPUs.", "r²SCAN single point with band energies, 2 runs (10 atoms, 144 k-points): 13 s (bands at 28 k-points) and 17 s (bands at 6 k-points) on 4 vCPUs (Intel Xeon).", "r²SCAN single point with density of states (10 atoms, 64 k-points, 512-point k-mesh for the density of states): 23 s on 4 vCPUs (Intel Xeon).", "r²SCAN+SOC single point with density of states (10 atoms, 64 k-points, 512-point k-mesh for the density of states): 17 s on 16 vCPUs (Intel Xeon).", "r²SCAN+SOC single point with band energies (10 atoms, 64 k-points, bands at 10 k-points): 7 s on 16 vCPUs (Intel Xeon).", "Together these used 23 vCPU-minutes."]}}